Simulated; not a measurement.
{"fragment": "MoH(CO)", "formula": "MoCHO", "face": "Mo(110)", "about": "Part of a network of reactions for the thermal atomic layer deposition of Mo on itself. The slab was cut from the crystal at rev-vdW-DF2's lattice (a = 3.149 Å), and is 6.7 Å thick, with its lowest 50% of atoms held. In rev-vdW-DF2's tests of this slab with Cl, CO and an adatom, a finer k-mesh than the energies' moved an energy of adsorption by up to 0.03 eV (1.5%), a wider cell (where the site was the same) by 0.02 eV (0.8%), and more held layers by 0.02 eV (0.9%), where the percentages are of those energies' mean size. ", "method": "Plane-wave PAW DFT. rev-vdW-DF2 made the structures and vibrations, from starts that learned potentials proposed, and r²SCAN+rVV10, optB88-vdW and RPBE are single points on those structures. optB88-vdW is close kin to rev-vdW-DF2, so their agreement shows little, and RPBE has no dispersion, so it binds large fragments too weakly. A star marks what is adsorbed. Each fragment is alone in its cell on a clean face, where a film that grows is crowded and rough. Energies are electronic, with no zero-point energy unless they say so. The slab is Mo64, with its lowest 32 atoms held, in a cell of 1.12 nm² by 22.5 Å, with a dipole correction. Its k-mesh is 2×2 shifted for structures and 3×3 for energies, which are extrapolated from a Gaussian smearing of 0.2 eV. Each energy had a search for lower electronic states. rev-vdW-DF2's also tested for a magnet, and the other methods have spin only where it found one. Free molecules and solids were relaxed in rev-vdW-DF2 too, in cells and meshes of their own, and each method has one cutoff for them and the slab. Atoms count as bonded within 1.22 times the sum of their covalent radii plus 0.1 Å, and hollows of different stacking aren't told apart. Wavenumbers are with the slab held still, so by the reduced mass the stretch of a bond to one of its atoms is too low, by up to about half where that atom is much the lighter.", "search": "The learned potential PET-MAD relaxed 112 starts, which were made by docking it at random sites. It then tried 64 changes to the lowest. Another learned potential relaxed 144 more starts. DFT relaxed 3 of the proposed structures.", "known_errors": ["Against 9 binding energies of H, O and small molecules on Ru, Rh and Ir, derived from measurements, the mean absolute error was 0.33 eV (29% of the mean size) in rev-vdW-DF2, 0.49 (43%) in r²SCAN+rVV10, 0.33 (29%) in optB88-vdW and 0.29 (25%) in RPBE. In rev-vdW-DF2, all of them were too strong. RPBE's error is mostly that of NH₃ and two alkanes, which it binds too weakly or not at all. In rev-vdW-DF2, 7 differences between them of over 0.2 eV (0.61 on average) were 25% off, and 100% had the right sign. So rev-vdW-DF2 missed our pass mark (0.2 eV and 25%, with differences under 50% off and 85% right in sign). Trends between faces are barely tested. No measured case had a halogen, a precursor or a large ligand, or was on Mo or a compound.", "In all 26 whole reactions that were checked against tabulated enthalpies (of metal halides, carbonyls and RuO₄), all four methods put the way from the gaseous precursor to the film too far uphill, by a mean 1.6 to 1.9 eV a molecule (47% to 57% of the mean size). Their spread doesn't show this error, and how it's shared among the steps is unknown.", "A random 75 early fragments were searched again, about three times as hard and from another seed. In rev-vdW-DF2 that found a state over 0.1 eV lower (3% of a mean formation energy) in 6 of them, by at most 0.8 eV. The larger ones among them had had about 50 to 65 starts on PET-MAD, where later ones have 112."], "first_starts_that_became_something_else_on_PET-MAD": {"Mo(CO)* + H*": 30, "MoH* + CO*": 3, "Mo(HCO)*": 1}, "formation_energy_eV": {"reaction": "Mo(solid) + CH4(g) + H2O(g) → MoH(CO)* + 2.5 H2(g)", "rev-vdW-DF2": 0.83, "r²SCAN+rVV10": 0.89, "optB88-vdW": 0.76, "RPBE": 1.38, "range": "0.62 eV, 64% of their mean size (0.13 eV without RPBE)", "signs": "agree"}, "in_rev-vdW-DF2": {"bonded": "Mo to 4 Mo; C to 3 Mo; H to 2 Mo", "bonds_to_the_slab_Å": {"Mo1–Mo(s)": [2.38, 2.52, 2.77, 3.13], "C2–Mo(s)": [2.06, 2.33, 2.46], "H4–Mo(s)": [1.97, 2.06]}, "own_bonds_Å": {"Mo1–C2": 2.31, "Mo1–O3": 2.1, "C2–O3": 1.28, "Mo1–H4": 1.93}, "bader_charge_e": -1.06, "bader_charges_e": {"Mo1": 0.48, "C2": 0.01, "O3": -1.09, "H4": -0.46}, "work_function_eV": {"clean": 4.84, "with_it": 4.75}, "d_band_centre_of_the_bonded_atoms_when_clean_eV": -0.21, "largest_move_of_a_slab_atom_Å": 0.11, "wavenumbers_cm-1": "87 131 148 215 240 312 357 445 698 994 1181 1280", "poses_and_their_eV_above_it_on_the_structures_mesh": [["Mo to 4 Mo; C to 3 Mo; H to 2 Mo", 0.0], ["Mo to 4 Mo; C to 3 Mo; H to 1 Mo", 0.07], ["Mo to 4 Mo; C to 3 Mo; H to 2 Mo", 0.19]], "structure_Å": "Mo1 0.00 0.00 1.92; C2 2.27 0.27 1.55; O3 1.92 0.07 2.77; H4 -1.89 -0.14 1.52; Mo(s) 1.53 -1.36 0.05; Mo(s) 0.63 1.33 0.04; Mo(s) -1.17 -1.30 0.10; Mo(s) -2.17 1.31 0.08; Mo(s) 3.33 1.27 0.08"}, "run_times": ["a search for a fragment's poses with the learned potential PET-MAD (68 atoms): 827 s on 16 vCPUs (Intel Xeon).", "relaxations with a learned potential, and not DFT (68 atoms): 21 s on one shared H100.", "rev-vdW-DF2 relaxation of a slab, 4 runs (64 to 68 atoms): 29 to 535 s each on 16 vCPUs (AMD EPYC, Intel Xeon).", "rev-vdW-DF2 single point on a slab, with a search for lower electronic states, 3 runs (64 to 68 atoms): 19 to 965 s each on 16 vCPUs (AMD EPYC, Intel Xeon).", "r²SCAN+rVV10 single point on a slab, with a search for lower electronic states, 2 runs (64 to 68 atoms): 123 to 493 s each on 16 vCPUs (AMD EPYC, Intel Xeon).", "optB88-vdW single point on a slab, with a search for lower electronic states, 2 runs (64 to 68 atoms): 37 to 86 s each on 16 vCPUs (AMD EPYC).", "RPBE single point on a slab, with a search for lower electronic states, 2 runs (64 to 68 atoms): 32 to 49 s each on 16 vCPUs (AMD EPYC, Intel Xeon).", "rev-vdW-DF2 force constants of an adsorbate by finite differences in the DFT code (68 atoms): 886 s on 16 vCPUs (Intel Xeon)."]}